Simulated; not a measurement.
{"material": "amorphous SiO₂/largely crystalline HfO₂ with an oxide layer of 50% Hg and 50% Sc", "family": "dipole layers between amorphous silica and largely crystalline hafnia", "design": {"dopant": "Sc", "codopant": "Hg", "share": 50}, "added_cations_1e14_per_cm2": {"Hg": 3.63, "Sc": 3.63}, "method": "Learned potentials made this structure. NEP89 quenched the two films, and PET-MAD relaxed them, and then, with every mass set to 25 u, melted the middle of the stack at 5000 K, held it at 3200 K for 4.5 ps, cooled it to 1400 K in 9 ps and then to 100 K, and relaxed it. r²SCAN at 500 eV (PAW, Γ point, dipole correction) then relaxed it for up to 12 steps, towards 0.12 eV/Å. Atoms tagged 0 stayed where the potentials put them, and those tagged 2 moved as one body. The undoped stacks' and crystalline oxides' values were calculated beforehand in the DFT code, with the same PAW files. A threshold shift is the vacuum step of a blank, which is the same stack with a layer of HfO₂, less this stack's.", "check_against_measurements": "This method missed its check: for six elements, differences between mean shifts were 0.32 V off, where 0.25 was allowed and predicting no change gives 0.44. That supports a large change's direction, and not its size. The other quantities are unchecked. No measured shift was compared for Hg. Measured with Sc alone, in other stacks: −0.05 V for a whole film of its oxide, with fixed charge taken out (Adachi et al., ECS Transactions 11(4), 157, 2007).", "limits": "There is no silicon channel, gate metal or fixed charge, and the layer was put at the interface by hand. The potentials have no explicit long-range electrostatics. PET-MAD's energies favour large dipoles more than r²SCAN's do, so it probably exaggerates differences between layers. The slab's free faces can set its gap. The melt's height is fixed by an assumed volume for each oxide, which the added thickness mostly repeats.", "note": "This is one small glass. Its step scatters from glass to glass by 0.6 to 1.2 V, depending on the layer, so only the mean of many is a prediction. A state's shares are as the DFT code divides it among the atoms, and another division would give other shares.", "zero_of_the_shifts": "The blank only adds HfO₂ to HfO₂, which should shift nothing, yet its vacuum step lies 0.26 ± 0.05 V from that of the stack with no layer, for an unknown cause. So the zero of these shifts is unsure by about that much, and those from the blank were mostly more negative than the measured ones.", "r2SCAN": {"vacuum_step_hafnia_less_silica_eV": -0.676, "slab_gap_eV": 2.061, "highest_filled_state_shares": {"O": 0.95, "Si": 0.0, "Hf": 0.05, "Sc": 0.0, "Hg": 0.0}, "lowest_empty_state_shares": {"O": 0.47, "Si": 0.02, "Hf": 0.02, "Sc": 0.04, "Hg": 0.46}, "threshold_shift_V": -0.707, "largest_force_left_eV_per_angstrom": 0.113, "dopants": {"Hg": {"effective_coordination_number": 2.11, "oxygen_bond_angstrom": 2.029, "share_of_its_oxygens_on_Si": 0.44, "share_of_its_oxygens_on_Hf": 0.44}, "Sc": {"effective_coordination_number": 5.01, "oxygen_bond_angstrom": 2.072, "share_of_its_oxygens_on_Si": 0.27, "share_of_its_oxygens_on_Hf": 0.73}}, "Si_O_Si_bridges": 44, "oxygens_on_one_Si": 9, "O_O_bonds": 0}, "structure_from_the_learned_potentials": {"cell_angstrom": [10.5, 10.5, 29.0], "elements": "O O O O O O O O Si O Si O O O Si O Si O O Si O Si O O Si Si Si O O O Si O O O Si O Si O O O Si O O O O O O O O Si Si Si Si O Si O O O O Si O O Si O Si O Si O O O Si Si Hf O O Hf Hf O O O O Hf O O O O O Hf O Hf O O O O Hf O O Hf O Hf O Hf O O O O O O Hf O O O O Hf Hf Hf O Hf O O Hf O O O Hf O Hf O O O Hf Hf O O Hf O Hf O O O Hf O Hf O Sc Hg O O O Hg O O O Hg Sc O Sc Hg O Sc O O", "tags": "001010101101101100101000000111100101010101101000101000101111001110101011212122221212212111121121211212122211222212112122112122122122112111121211111111111111111111", "positions_angstrom": [[5.346, 7.885, 5.494], [6.791, 5.822, 5.895], [7.164, 10.176, 10.523], [0.037, 2.566, 6.71], [7.657, 5.31, 12.198], [3.437, 4.273, 8.129], [0.585, 8.158, 11.502], [1.665, 0.792, 5.742], [4.814, 7.735, 11.122], [6.506, 2.018, 9.793], [1.586, 2.216, 6.504], [5.592, 3.683, 11.533], [10.421, 0.233, 11.968], [2.336, 8.826, 7.241], [7.616, 0.888, 9.531], [1.673, 3.541, 9.779], [7.77, 0.373, 6.343], [4.191, 5.452, 5.871], [5.159, 6.077, 11.575], [1.474, 7.513, 7.717], [4.991, 1.15, 11.952], [8.383, 5.905, 6.164], [7.542, 0.557, 7.938], [5.347, 9.317, 7.691], [9.937, 8.491, 5.954], [5.214, 8.133, 8.805], [2.143, 9.734, 5.88], [0.093, 3.028, 11.665], [5.684, 8.607, 12.231], [4.021, 8.501, 9.839], [9.676, 1.66, 11.613], [5.153, 6.782, 7.89], [8.458, 3.424, 8.03], [2.27, 8.981, 17.901], [2.932, 2.97, 8.944], [4.717, 9.469, 17.174], [5.375, 6.476, 6.293], [8.56, 8.737, 12.132], [8.534, 5.994, 7.79], [3.13, 7.404, 11.732], [9.028, 3.075, 6.532], [7.124, 4.914, 9.734], [9.823, 4.834, 9.842], [8.937, 9.77, 6.044], [1.27, 5.569, 11.409], [9.098, 7.178, 5.418], [3.725, 9.862, 5.438], [1.899, 6.135, 6.937], [9.046, 1.454, 10.113], [8.52, 4.809, 8.9], [10.139, 9.161, 12.366], [2.922, 4.879, 6.698], [5.168, 9.394, 6.062], [10.449, 7.977, 7.409], [7.837, 1.147, 13.991], [0.84, 8.941, 5.175], [6.188, 7.66, 10.015], [4.192, 7.128, 16.906], [8.582, 1.935, 12.76], [3.397, 8.584, 16.74], [6.382, 10.398, 5.629], [2.355, 1.893, 7.891], [1.699, 7.122, 10.932], [3.975, 2.325, 9.918], [5.307, 2.252, 10.818], [8.192, 1.866, 5.835], [7.069, 9.484, 11.996], [2.261, 3.598, 5.906], [1.668, 7.192, 9.311], [8.988, 4.465, 5.68], [0.572, 4.253, 10.681], [6.457, 5.024, 11.198], [4.05, 2.536, 23.4], [9.396, 7.805, 19.801], [2.761, 4.289, 23.77], [5.788, 0.672, 18.304], [1.385, 4.288, 22.3], [0.263, 9.539, 22.003], [8.042, 6.032, 21.809], [8.037, 9.533, 21.808], [7.095, 2.32, 17.982], [4.047, 9.536, 23.4], [7.231, 6.444, 17.902], [5.516, 6.037, 22.002], [5.201, 7.786, 23.821], [6.976, 4.32, 20.139], [2.789, 9.537, 21.817], [3.472, 5.186, 16.833], [2.467, 5.591, 14.77], [3.012, 6.114, 19.774], [4.266, 7.805, 19.581], [8.007, 7.785, 23.761], [6.856, 0.816, 20.112], [4.213, 5.024, 18.628], [1.384, 7.789, 22.301], [7.727, 7.625, 15.374], [2.756, 0.787, 23.771], [3.034, 9.506, 19.786], [9.766, 5.964, 18.103], [4.053, 6.036, 23.398], [8.883, 0.586, 15.077], [6.636, 4.288, 22.295], [10.058, 2.662, 18.248], [10.447, 7.789, 23.825], [5.203, 4.287, 23.822], [2.759, 7.789, 23.773], [9.837, 9.686, 18.025], [9.457, 4.349, 19.96], [9.295, 9.536, 23.392], [2.792, 6.04, 21.816], [0.265, 2.539, 22.004], [5.511, 9.539, 22.005], [1.708, 4.482, 20.131], [9.297, 2.538, 23.393], [6.441, 3.238, 16.231], [0.321, 0.854, 18.559], [5.199, 0.788, 23.824], [0.514, 4.425, 18.584], [8.006, 0.789, 23.757], [10.446, 0.788, 23.821], [8.787, 6.227, 16.306], [10.299, 5.612, 14.963], [8.008, 4.29, 23.77], [6.858, 7.762, 20.123], [6.628, 0.788, 22.292], [8.039, 2.546, 21.809], [8.347, 9.537, 19.724], [0.268, 6.04, 22.008], [10.45, 4.286, 23.823], [9.325, 0.838, 19.923], [1.382, 0.788, 22.299], [9.297, 6.036, 23.395], [7.971, 4.464, 16.074], [7.01, 9.501, 18.17], [6.631, 7.788, 22.291], [1.674, 7.789, 20.177], [5.84, 7.826, 18.264], [2.611, 8.547, 15.351], [1.583, 0.478, 20.005], [2.791, 2.534, 21.818], [8.215, 6.009, 19.709], [5.513, 2.539, 22.004], [8.226, 2.675, 19.697], [1.745, 3.91, 16.851], [1.067, 4.023, 14.974], [3.528, 1.816, 13.106], [7.038, 10.434, 13.286], [4.861, 1.836, 16.856], [4.267, 0.458, 19.457], [7.547, 6.595, 13.688], [6.783, 2.154, 14.664], [0.989, 0.729, 16.566], [0.072, 8.899, 13.92], [3.84, 5.61, 13.228], [1.066, 7.308, 14.818], [10.461, 7.826, 16.36], [0.433, 7.788, 18.427], [2.931, 1.375, 16.473], [4.923, 4.428, 15.757], [10.151, 9.854, 15.825], [2.097, 2.588, 14.192], [1.84, 6.169, 18.085]]}, "structure_after_r2SCAN": {"cell_angstrom": [10.5, 10.5, 29.0], "elements": "O O O O O O O O Si O Si O O O Si O Si O O Si O Si O O Si Si Si O O O Si O O O Si O Si O O O Si O O O O O O O O Si Si Si Si O Si O O O O Si O O Si O Si O Si O O O Si Si Hf O O Hf Hf O O O O Hf O O O O O Hf O Hf O O O O Hf O O Hf O Hf O Hf O O O O O O Hf O O O O Hf Hf Hf O Hf O O Hf O O O Hf O Hf O O O Hf Hf O O Hf O Hf O O O Hf O Hf O Sc Hg O O O Hg O O O Hg Sc O Sc Hg O Sc O O", "tags": "001010101101101100101000000111100101010101101000101000101111001110101011212122221212212111121121211212122211222212112122112122122122112111121211111111111111111111", "positions_angstrom": [[5.346, 7.885, 5.494], [6.791, 5.822, 5.895], [7.16, 10.163, 10.519], [0.037, 2.566, 6.71], [7.704, 5.323, 12.216], [3.437, 4.273, 8.129], [0.606, 8.146, 11.524], [1.665, 0.792, 5.742], [4.83, 7.729, 11.121], [6.496, 2.004, 9.785], [1.586, 2.216, 6.504], [5.656, 3.679, 11.563], [10.421, 0.238, 11.93], [2.336, 8.826, 7.241], [7.608, 0.877, 9.53], [1.659, 3.536, 9.756], [7.77, 0.373, 6.343], [4.191, 5.452, 5.871], [5.216, 6.084, 11.603], [1.474, 7.513, 7.717], [5.002, 1.157, 11.95], [8.383, 5.905, 6.164], [7.542, 0.557, 7.938], [5.347, 9.317, 7.691], [9.937, 8.491, 5.954], [5.214, 8.133, 8.805], [2.143, 9.734, 5.88], [0.077, 3.019, 11.633], [5.698, 8.608, 12.226], [4.038, 8.52, 9.846], [9.667, 1.655, 11.579], [5.153, 6.782, 7.89], [8.458, 3.424, 8.03], [2.409, 9.145, 17.874], [2.932, 2.97, 8.944], [4.849, 9.648, 17.123], [5.375, 6.476, 6.293], [8.58, 8.75, 12.128], [8.534, 5.994, 7.79], [3.153, 7.36, 11.704], [9.028, 3.075, 6.532], [7.137, 4.913, 9.748], [9.826, 4.838, 9.827], [8.937, 9.77, 6.044], [1.256, 5.559, 11.393], [9.098, 7.178, 5.418], [3.725, 9.862, 5.438], [1.899, 6.135, 6.937], [9.041, 1.443, 10.081], [8.52, 4.809, 8.9], [10.158, 9.176, 12.363], [2.922, 4.879, 6.698], [5.168, 9.394, 6.062], [10.449, 7.977, 7.409], [7.835, 1.176, 13.969], [0.84, 8.941, 5.175], [6.194, 7.644, 10.001], [4.328, 7.297, 16.872], [8.546, 1.93, 12.698], [3.531, 8.752, 16.706], [6.382, 10.398, 5.629], [2.355, 1.893, 7.891], [1.708, 7.106, 10.934], [3.98, 2.387, 9.949], [5.322, 2.267, 10.831], [8.192, 1.866, 5.835], [7.081, 9.49, 12.003], [2.261, 3.598, 5.906], [1.664, 7.199, 9.31], [8.988, 4.465, 5.68], [0.568, 4.246, 10.669], [6.501, 5.027, 11.224], [4.214, 2.721, 23.381], [9.548, 7.985, 19.782], [2.925, 4.474, 23.751], [5.917, 0.858, 18.289], [1.549, 4.473, 22.281], [0.427, 9.723, 21.985], [8.206, 6.216, 21.79], [8.201, 9.718, 21.79], [7.228, 2.501, 17.928], [4.211, 9.721, 23.382], [7.375, 6.626, 17.877], [5.68, 6.222, 21.983], [5.365, 7.971, 23.802], [7.131, 4.499, 20.103], [2.953, 9.721, 21.798], [3.614, 5.35, 16.844], [2.583, 5.746, 14.814], [3.155, 6.293, 19.765], [4.403, 7.98, 19.547], [8.171, 7.97, 23.743], [7.008, 1.017, 20.076], [4.375, 5.209, 18.619], [1.548, 7.974, 22.283], [7.86, 7.732, 15.311], [2.92, 0.971, 23.753], [3.17, 9.676, 19.768], [9.9, 6.123, 18.09], [4.217, 6.221, 23.379], [8.908, 0.651, 15.043], [6.8, 4.472, 22.276], [10.191, 2.839, 18.221], [10.611, 7.974, 23.806], [5.367, 4.472, 23.804], [2.923, 7.974, 23.754], [9.95, 9.855, 18.001], [9.611, 4.521, 19.954], [9.459, 9.721, 23.374], [2.956, 6.225, 21.798], [0.429, 2.723, 21.985], [5.675, 9.723, 21.986], [1.858, 4.667, 20.112], [9.461, 2.722, 23.375], [6.529, 3.372, 16.176], [0.439, 1.025, 18.527], [5.363, 0.972, 23.806], [0.656, 4.596, 18.581], [8.169, 0.974, 23.739], [10.61, 0.972, 23.803], [8.89, 6.36, 16.304], [10.438, 5.743, 14.996], [8.172, 4.474, 23.752], [7.004, 7.945, 20.095], [6.792, 0.973, 22.274], [8.203, 2.73, 21.791], [8.486, 9.711, 19.702], [0.432, 6.224, 21.99], [10.614, 4.47, 23.805], [9.475, 1.011, 19.903], [1.546, 0.973, 22.281], [9.461, 6.22, 23.377], [8.045, 4.615, 16.001], [7.135, 9.683, 18.15], [6.795, 7.973, 22.273], [1.82, 7.956, 20.153], [5.973, 8.005, 18.243], [2.719, 8.7, 15.328], [1.724, 0.644, 19.947], [2.955, 2.719, 21.799], [8.362, 6.179, 19.696], [5.677, 2.723, 21.985], [8.364, 2.849, 19.67], [1.921, 4.037, 16.88], [1.208, 4.178, 15.024], [3.551, 1.886, 13.096], [7.039, 10.438, 13.297], [4.922, 2.046, 16.884], [4.43, 0.598, 19.46], [7.638, 6.635, 13.681], [6.804, 2.21, 14.642], [1.079, 0.88, 16.511], [0.116, 8.976, 13.91], [4.035, 5.656, 13.347], [1.187, 7.444, 14.821], [10.564, 7.978, 16.35], [0.573, 7.951, 18.406], [3.014, 1.531, 16.494], [5.041, 4.609, 15.682], [10.236, 9.981, 15.816], [2.172, 2.744, 14.171], [1.988, 6.333, 18.053]]}, "run_times": ["melt and quench of 2 cells with the learned potential PET-MAD, 64 runs (162 atoms): 2,800 to 8,957 s each on 4 vCPUs (AMD EPYC, Intel Xeon).", "r²SCAN relaxation, 122 runs (162 atoms): 133 to 1,452 s each on 16 vCPUs (AMD EPYC, Intel Xeon).", "HSE06 single point, 2 runs (162 atoms): 422 to 810 s each on 16 vCPUs (AMD EPYC, Intel Xeon)."]}